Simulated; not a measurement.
{"formula": "TiCo4In", "space_group": "F-43m", "property": "magnetocrystalline anisotropy and orbital moments", "method": {"name": "r²SCAN with spin–orbit coupling, by second variation with a local stand-in for r²SCAN's exchange–correlation kernel in the spins' response", "program": "dft", "known_error": "We haven't tested its orbital moments against measurements."}, "notes": ["Orbital moments are means over a site's atoms, within atomic spheres, in second variation, and positive where parallel to the atom's spin.", "The finest k-mesh has 512 points, with 56 empty bands and a smearing of 0.1 eV.", "The remaining notes are on the crystal's structure and ground state.", "r²SCAN puts the magnetic metals Cr, Fe and Co too low in energy beside many of their compounds, so one that has been made can seem unstable, most of all where that element is among its competing phases.", "r²SCAN can give a metal moments that are too large, or that the real one lacks, and can choose the wrong order."], "structure": {"cell": {"a": 6.814}, "sites": [["Ti", "4a", 0, 0, 0], ["Co", "16e", 0.6259, 0.6259, 0.6259], ["In", "4c", 0.25, 0.25, 0.25]], "relaxed_in": "r²SCAN", "starting_structure": "a calculated one from the Alexandria database"}, "values": {"anisotropy_constant_MJ_per_m3": null, "spin_magnetisation_T": 0.91, "orbital_moments_μB": {"spins along a": {"Ti": -0.021, "Co": 0.08}}}, "ground_state": {"method": "r²SCAN", "program": "dft", "energy_above_hull_meV_per_atom": 61, "magnetic_order": "ferrimagnetic"}, "notes_on_the_results": {"notes": ["Spin–orbit coupling is added to the collinear state by second variation. In r²SCAN the spin moments within atomic spheres are Ti −0.71, Co 1.86 μB.", "The crystal and its order are cubic, so to second order in the coupling no direction is favoured. The fourth-order constant that is left isn't calculated. In a metal it is usually some hundredths of a MJ/m³, but can be much more where an atom has a large orbital moment."]}, "run_times": {"this_property": ["r²SCAN single point with force-theorem magnetic anisotropy (6 atoms, 8×8×8 k-mesh, spin-polarised): 57 s on 4 vCPUs (Intel Xeon)."]}}